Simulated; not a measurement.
{"formula": "Hf6N", "space_group": "P-31c", "property": "plasma frequency and Fermi velocity", "method": {"name": "r²SCAN", "program": "The DFT code and BoltzTraP2 26.3.1", "known_error": "In our tests on 28 metals, its plasma frequencies missed the measured ones by 13% in the median and were mostly too high, most of all in the magnets Fe and FeSn, at 1.7 and 2.6 times the measured."}, "notes": ["BoltzTraP2 interpolated the bands from 715 irreducible k-points. The sums over the Fermi surface are at 300 K, without spin–orbit coupling. The plasma frequency is Drude's, unscreened. All electrons are taken to have one mean free path λ, which isn't calculated. Correlations that make electrons heavier are left out."], "structure": {"cell": {"a": 5.559, "c": 10.243}, "sites": [["Hf", "12i", 0.007, 0.34, 0.1218], ["N", "2c", "1/3", "2/3", 0.25]], "relaxed_in": "r²SCAN", "starting_structure": "a calculated one from the Open Quantum Materials Database"}, "values": {"plasma_frequency_eV": 2.36, "rms_fermi_velocity_1e5_m_per_s": 2.51, "resistivity_times_mean_free_path_1e-16_ohm_m2": 24.3, "lowest_plasma_frequency_eV": 2.01, "highest_plasma_frequency_eV": 2.93, "resistivity_times_mean_free_path_along_best_axis_1e-16_ohm_m2": 15.8, "resistivity_times_mean_free_path_along_worst_axis_1e-16_ohm_m2": 33.2}, "ground_state": {"method": "r²SCAN", "program": "dft", "energy_above_hull_meV_per_atom": 0, "magnetic_order": "none"}, "notes_on_the_results": {"notes": ["The plasma frequency is 2.01 eV in the ab plane and 2.93 along c, with a root mean square of 2.36. On their own k-mesh, these sums have 0.66 states per eV and atom at the Fermi level.", "The resistivity times λ is 33.2 × 10⁻¹⁶ Ω m² in the ab plane and 15.8 along c, with a harmonic mean of 24.3."]}, "run_times": {"this_property": ["r²SCAN single point with band energies, 7 runs (14 atoms, 196 k-points): from 15 s (bands at 44 k-points) to 1.7 min (bands at 715 k-points) on 16 vCPUs (AMD EPYC), summing to 4.5 min.", "BoltzTraP2, band interpolation and Boltzmann transport, 4 runs (14 atoms, 8 bands): from 3 s (44 irreducible k-points) to 6 s (715 irreducible k-points) on 4 vCPUs (AMD EPYC), summing to 15 s.", "Together these used 73 vCPU-minutes."]}}